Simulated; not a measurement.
{"formula": "ZnS", "space_group": "F-43m", "property": "an insulator's onset of absorption, refractive index and limiting solar efficiency", "method": {"name": "an absorption spectrum, starting from the crystal as relaxed in r²SCAN", "program": "dft", "settings": {"gap": "G0W0", "wavelength": 589, "thickness": 500}, "run_in": "r²SCAN", "by_quantity": ["optical gap: r²SCAN with independent particles and G₀W₀'s gap, where absorption reaches 1 per μm", "band gap: G₀W₀ from r²SCAN", "birefringence: r²SCAN with independent particles and G₀W₀'s gap, at 589 nm; in size", "birefringence: r²SCAN with independent particles and G₀W₀'s gap, at long wavelengths; in size", "electronic permittivity: r²SCAN with independent particles and G₀W₀'s gap", "refractive index: r²SCAN with independent particles and G₀W₀'s gap, at 589 nm", "refractive index: r²SCAN with independent particles and G₀W₀'s gap, at long wavelengths"], "in_general": "Direct transitions are summed as independent particles, usually on r²SCAN's bands, and all are moved by one shift, to the chosen method's least direct gap. Excitons, local fields, phonons and spin–orbit coupling are left out. Abbe numbers are typically a quarter too high, and absorption near the edge is often only half the measured. The DFT code gives the shifted dielectric function and the gap's transitions, from few k-points, since it interpolates by k·p theory. Our own scripts work out the absorption, indices, Kane energy and a film's limiting efficiency under NREL's ASTM G173 spectrum.", "caveats": ["A shift to G₀W₀'s gap, with no excitons to draw the absorption back down, tends to make the index and its dispersion too low, most where the gap is wide."]}, "notes": ["A shift to G₀W₀'s gap, with no excitons to draw the absorption back down, tends to make the index and its dispersion too low, most where the gap is wide. Our tests of the index and the Abbe number were with HSE06's gap."], "structure": {"cell": {"a": 5.39}, "sites": [["Zn", "4a", 0, 0, 0], ["S", "4c", 0.25, 0.25, 0.25]], "relaxed_in": "r²SCAN", "starting_structure": "a measured one from the Crystallography Open Database"}, "values": {"photon_energy_at_which_absorption_reaches_1_per_μm_in_eV": 3.75, "height_of_the_onset_of_absorption_above_the_band_gap_in_eV": 0.02, "Kane_energy_of_the_transition_across_the_least_direct_gap_in_eV": 11.09, "spread_of_the_onset_of_absorption_between_polarisations_in_eV": 0, "absorption_coefficient_at_589_nm_in_per_μm": 0, "limiting_solar_efficiency_of_a_film_500_nm_thick_in_%": 0.4, "refractive_index_at_589_nm": 2.32, "refractive_index_at_589_nm_if_that_lies_below_the_direct_gap": 2.32, "long-wave_refractive_index_by_independent_particles": 2.24, "electronic_permittivity_by_independent_particles": 5.03, "birefringence_at_589_nm": 0, "birefringence_at_589_nm_if_that_lies_below_the_direct_gap": 0, "long-wave_birefringence_by_independent_particles": 0, "Abbe_number": 23.1, "band_gap_by_G₀W₀_to_which_the_spectrum_is_moved_in_eV": 3.74}, "notes_on_the_results": {"notes": ["Optical spectrum by independent particles, in the DFT code with r²SCAN, without excitons, local fields, phonons or spin–orbit coupling. Every transition is moved up by 1.03 eV, which makes the least direct gap the same as in G₀W₀ from r²SCAN, 3.74 eV. That is also its band gap.", "The transition across r²SCAN's least direct gap, at Γ, is allowed: its Kane energy 2|p|²/m is 11.09 eV, as a mean over polarisations. That is summed over the 3 transitions within about 0.03 eV of the lowest.", "Averaged over polarisations, absorption reaches 1 per μm (10⁴ cm⁻¹) at 3.75 eV, which is 0.02 eV above the band gap of 3.74 eV, and 10 per μm at 4.80 eV. At 589 nm (2.10 eV) there is none.", "Up to 11 eV, the mean ε₂ has peaks of 19 at 7.4 eV and 9.4 at 8.9 eV.", "With the ions held, the mean permittivity is 5.03 in the static limit, for a long-wave index of 2.24. At 589 nm the refractive index is 2.32. The index rises by 0.0569 from 656 to 486 nm, for an Abbe number of 23.1.", "So wide a gap takes little sunlight: a film 500 nm thick would have a limiting efficiency of 0.4%."]}, "run_times": {"this_calculation": ["G₀W₀@r²SCAN quasiparticle energies with their ground state, 6 runs (2 atoms): from 4 s (2×2×2 k-mesh, 98 bands, 100 eV screening cutoff) to 3.6 min (2×2×2 k-mesh, 1,319 bands, 600 eV screening cutoff) on 4 vCPUs (Intel Xeon), summing to 6.3 min.", "r²SCAN single point with band energies (2 atoms, 6×6×6 k-mesh, bands at 13 k-points): 3 s on 4 vCPUs (Intel Xeon).", "r²SCAN single point with independent-particle optics, 2 runs (2 atoms, 432 k-points): 6 s (1 k-point for the optics, 5 empty bands) and 10 s (9 empty bands) on 4 vCPUs (Intel Xeon).", "Together these used 27 vCPU-minutes."]}}